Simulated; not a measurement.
{"material": "PdSi on In₂AsP(110)", "family": "semiconductors under one contact", "design": {"semiconductor": "In2AsP", "face": "(110)", "contact": "PdSi"}, "name": "PdSi on In₂AsP(110)", "semiconductor": "In2AsP", "semiconductor_face": "(110)", "contact": "PdSi", "contact_structure": "MnP type", "contact_space_group": "Pnma", "spin": "none, so any magnetic order is left out", "terminating_element": null, "segregated_element": null, "method": "Periodic cells of alternating semiconductor and contact, each with two interfaces and its own orientation of the contact, which takes the strain. The learned potential PET-MAD chose each cell's endings and arrangement. Our DFT code then relaxed all but the semiconductor's middle in r²SCAN (PAW, 480 eV). A barrier joins r²SCAN's Fermi level to the bulk's HSE06 band edges through the electrostatic potential in that middle, with spin–orbit coupling in the valence edge. It and the interface energy are means of the cell's two interfaces. The interface energy is against the bulk semiconductor and the strained contact, whose strain energy is the learned potential's, at the chemical potentials given, which are in the middle of any range that is left free, and against the pure element for any added atoms. That with no reservoir has each cell at the potentials that favour it least, of those that the two crystals allow with the difference between the two mixed elements held as given. A relaxation has settled once its forces are under 0.12 eV/Å and the next step promises under 0.03 eV, or once they are under 0.35 eV/Å and two steps have gained under 0.03 eV.", "check_against_measurements": {"summary": "The calculated electron barriers were compared with 84 published values, for cleanly laid metals and a few silicides on 16 semiconductors, and their difference between two semiconductors under one contact was 0.42 eV off (root mean square), or 0.38 eV without two partly finished cases. Diamond, SiC, GaN and ZnO were then set aside, as their barriers had been 0.6 to 1.2 eV off in separate checks of changing the contact, and on the other eleven it was 0.30 eV off, against 0.58 eV for predicting none, with barriers that were 0.16 eV too low on average, and nearly 0.4 eV on ZnS, ZnTe and CdTe. The difference between two contacts on one III–V crystal was worse than predicting none, and so was that between two nitrides or other such compounds on Si or Ge. On Ge, counting a later comparison, six of the seven contacts that were calculated under 0.35 eV measure 0.49 to 0.60. The ordered alloys, InAs, GaSb, AlSb, AlP, BP, BAs, BeTe, CdSe, the polar faces of CdS, compound contacts on any of these but Si and Ge, hole barriers, interface energies and the effect of changing the face are unchecked.", "properties": {"electron barrier": {"bar": "missed, with an error in a change of 0.42 eV, against a bar of 0.40 and 1.50 for predicting no change, once two partly finished cases are counted", "least_change_taken_as_resolved": "0.45 eV"}}, "failed": {"a barrier's change between two contacts on one III–V crystal": "an error in a change of 0.22 eV, against a bar of 0.40 and 0.17 for predicting no change", "a barrier's change between two nitrides or other such compounds on Si or Ge": "an error in a change of 0.36 eV, against a bar of 0.40 and 0.26 for predicting no change"}}, "notes": ["arsenic's chemical potential is against its layers as r²SCAN relaxed them, which lie much further apart than in grey arsenic", "every interface is clean and at 0 K; the search lets the outer 3 to 4 Å of each crystal mix, which for a reactive metal can take up most or all of the contact, as that may be only 11 Å thick", "the search is short and can miss the lowest arrangement, and the barriers have no image lowering or band bending", "the k-mesh is shifted to leave out the zone's centre, so states at a band's very edge aren't sampled; a negative barrier means that the Fermi level lies in the band, and its size is rough", "VASP supplied the band edges' small steps from the k-mesh to the true extrema, and the spin–orbit shift", "the two mixed elements' chemical potentials differ as the energies of formation of InAs and InP do, or as nearly as the contact allows", "In₂AsP is an ordered crystal, which stands for the alloy with equal parts"], "caution": "Some of these results are doubtful; see the notes after them.", "electron_barrier_eV": 0.0, "hole_barrier_eV": 0.75, "hse06_band_gap_eV": 0.75, "interface_energy_J_per_m2": 0.64, "interface_energy_with_no_reservoir_J_per_m2": 1.08, "values_are": "means over the cells", "cells_without_a_result": 0, "barrier_standard_error_eV": 0.08, "barrier_standard_error_is": "from these cells' scatter", "chemical_potentials_against_the_elements_eV": {"In": -0.37, "As": -0.39, "P": -0.37, "Pd": -0.51, "Si": -0.51}, "cells": [{"contact_face": "(100)", "contact_strains_percent": [-1.6, -2.1], "area_angstrom2": 102.0, "formula": "As24In48P24Pd63Si50", "electron_barrier_eV": -0.24, "hole_barrier_eV": 0.99, "interface_energy_J_per_m2": 0.7, "k_mesh": [4, 2, 1], "largest_force_eV_per_angstrom": 0.09, "relaxation_settled": true, "thickest_mixed_layer_angstrom": 0.0, "contact_atoms": 113, "contact_atoms_over_3.6_angstrom_from_the_semiconductors": 82, "structure_from_the_learned_potential": {"lattice_angstrom": [[0.0, 6.001, 0.0], [-16.992, 0.0, 0.0], [7.737, 0.001, 41.406]], "species": ["Pd", "Pd", "Pd", "Pd", "Pd", "Pd", "Pd", "Pd", "Pd", "Pd", "Si", "Si", "Si", "Si", "Si", "Si", "Si", "Si", "Si", "Si", "Pd", "Pd", "Pd", "Pd", "Pd", "Pd", "Pd", "Pd", "Pd", "Pd", "Pd", "P", "In", "P", "In", "In", "P", "P", "In", "In", "As", "In", "As", "As", "As", "In", "In", "P", "In", "P", "P", "In", "In", "In", "P", "As", "As", "As", "As", "In", "In", "In", "In", "In", "P", "In", "P", "In", "P", "In", "P", "As", "As", "As", "As", "In", "In", "In", "In", "In", "P", "In", "P", "In", "P", "In", "P", "As", "As", "As", "As", "In", "In", "In", "In", "In", "P", "In", "P", "In", "P", "In", "P", "In", "In", "In", "As", "As", "As", "In", "As", "In", "In", "P", "P", "P", "In", "In", "P", "In", "As", "As", "In", "In", "In", "As", "As", "Pd", "Pd", "Pd", "Pd", "Pd", "Pd", "Pd", "Pd", "Pd", "Pd", "Pd", "Pd", "Si", "Si", "Si", "Si", "Si", "Si", "Si", "Si", "Si", "Si", "Pd", "Pd", "Pd", "Pd", "Pd", "Pd", "Pd", "Pd", "Pd", "Pd", "Si", "Si", "Si", "Si", "Si", "Si", "Si", "Si", "Si", "Si", "Pd", "Pd", "Pd", "Pd", "Pd", "Pd", "Pd", "Pd", "Pd", "Pd", "Si", "Si", "Si", "Si", "Si", "Si", "Si", "Si", "Si", "Si", "Pd", "Pd", "Pd", "Pd", "Pd", "Pd", "Pd", "Pd", "Pd", "Pd", "Si", "Si", "Si", "Si", "Si", "Si", "Si", "Si", "Si", "Si"], "cartesian_positions_angstrom": [[-13.214, 0.093, -16.501], [-6.439, 0.08, -16.443], [-16.666, 0.094, -16.473], [-2.996, 0.094, -16.431], [-9.849, 0.07, -16.413], [-8.158, 3.784, -16.386], [-14.941, 3.85, -16.432], [-11.504, 3.8, -16.392], [-4.711, 3.816, -16.362], [-1.336, 3.81, -16.353], [-14.933, 1.59, -15.549], [-4.71, 1.563, -15.395], [-11.58, 1.54, -15.397], [-1.277, 1.569, -15.365], [-8.159, 1.465, -15.334], [-6.453, 4.523, -14.553], [-13.243, 4.563, -14.559], [-16.634, 4.569, -14.488], [-3.025, 4.548, -14.433], [-9.795, 4.471, -14.451], [-3.005, 0.905, -13.812], [-13.372, 0.837, -13.838], [-16.456, 0.904, -13.824], [-6.346, 0.762, -13.781], [-9.968, 0.775, -13.737], [-8.02, 3.076, -13.605], [-14.901, 3.165, -13.652], [-11.617, 3.141, -13.601], [-4.8, 3.238, -13.503], [-1.298, 3.171, -13.502], [-9.802, 4.445, -11.991], [-14.832, 1.336, -11.97], [-4.336, 5.694, -11.829], [-1.935, 1.457, -11.762], [-0.25, 5.467, -11.739], [-12.187, 5.822, -11.725], [-10.409, 2.057, -11.708], [-5.932, 1.852, -11.681], [-8.192, 0.575, -11.588], [-14.835, 2.799, -9.788], [-8.485, 4.636, -9.642], [-2.167, 2.807, -9.579], [-12.813, 4.516, -9.531], [-4.18, 4.508, -9.518], [0.014, 4.297, -9.481], [-6.37, 3.077, -9.446], [-10.65, 3.082, -9.333], [-14.868, 1.533, -7.507], [-16.95, 0.023, -7.446], [-6.367, 1.509, -7.432], [-2.097, 1.458, -7.415], [-8.484, 0.072, -7.41], [-4.225, 0.076, -7.399], [-12.802, 0.067, -7.399], [-10.626, 1.464, -7.394], [-12.744, 4.501, -5.309], [-8.496, 4.501, -5.309], [-4.248, 4.501, -5.309], [-16.992, 4.501, -5.309], [-14.868, 2.953, -5.309], [-10.62, 2.953, -5.309], [-6.372, 2.953, -5.309], [-2.124, 2.953, -5.309], [-12.744, 0.047, -3.186], [-14.868, 1.5, -3.186], [-8.496, 0.047, -3.186], [-10.62, 1.5, -3.186], [-4.248, 0.047, -3.186], [-6.372, 1.5, -3.186], [-16.992, 0.047, -3.186], [-2.124, 1.5, -3.186], [-12.744, 4.501, -1.062], [-8.496, 4.501, -1.062], [-4.248, 4.501, -1.062], [-16.992, 4.501, -1.062], [-14.868, 2.953, -1.062], [-10.62, 2.953, -1.062], [-6.372, 2.953, -1.062], [-2.124, 2.953, -1.062], [-12.744, 0.047, 1.062], [-14.868, 1.5, 1.062], [-8.496, 0.047, 1.062], [-10.62, 1.5, 1.062], [-4.248, 0.047, 1.062], [-6.372, 1.5, 1.062], [-16.992, 0.047, 1.062], [-2.124, 1.5, 1.062], [-12.744, 4.501, 3.186], [-8.496, 4.501, 3.186], [-4.248, 4.501, 3.186], [-16.992, 4.501, 3.186], [-14.868, 2.953, 3.186], [-10.62, 2.953, 3.186], [-6.372, 2.953, 3.186], [-2.124, 2.953, 3.186], [-12.744, 0.047, 5.309], [-14.868, 1.5, 5.309], [-8.496, 0.047, 5.309], [-10.62, 1.5, 5.309], [-4.248, 0.047, 5.309], [-6.372, 1.5, 5.309], [-16.992, 0.047, 5.309], [-2.124, 1.5, 5.309], [-14.817, 2.984, 7.383], [-6.436, 2.98, 7.387], [-2.129, 2.985, 7.419], [-4.266, 4.496, 7.436], [-16.984, 4.5, 7.44], [-12.71, 4.482, 7.448], [-10.619, 2.895, 7.451], [-8.533, 4.49, 7.457], [-4.252, 0.264, 9.349], [-0.016, 0.27, 9.355], [-14.776, 1.505, 9.482], [-6.479, 1.5, 9.488], [-10.624, 1.271, 9.489], [-12.783, 5.885, 9.661], [-8.472, 5.877, 9.686], [-2.134, 1.719, 9.711], [-2.103, 3.762, 11.639], [-4.506, 4.966, 11.668], [-16.695, 4.973, 11.669], [-10.646, 2.26, 11.772], [-6.146, 2.596, 11.778], [-15.051, 2.609, 11.778], [-12.6, 4.272, 11.826], [-8.632, 4.253, 11.849], [-3.613, 1.522, 12.046], [-0.578, 1.534, 12.062], [-12.295, 0.203, 13.608], [-8.884, 0.193, 13.623], [-5.554, 0.228, 13.646], [-15.627, 0.227, 13.651], [-2.092, 0.012, 13.757], [-3.951, 3.794, 13.832], [-0.24, 3.796, 13.835], [-10.591, 3.969, 13.837], [-7.204, 3.884, 13.886], [-13.974, 3.888, 13.892], [-10.592, 1.585, 14.539], [-3.752, 1.509, 14.546], [-0.433, 1.511, 14.552], [-7.234, 1.586, 14.588], [-13.947, 1.587, 14.589], [-2.095, 4.428, 15.443], [-12.274, 4.584, 15.465], [-8.914, 4.578, 15.467], [-5.522, 4.574, 15.49], [-15.661, 4.575, 15.492], [-12.275, 0.831, 16.446], [-8.918, 0.832, 16.445], [-5.496, 0.822, 16.451], [-15.686, 0.822, 16.457], [-2.09, 0.789, 16.481], [-3.804, 3.073, 16.501], [-10.601, 3.105, 16.505], [-0.387, 3.074, 16.505], [-7.22, 3.105, 16.539], [-13.97, 3.105, 16.542], [-13.98, 5.417, 17.476], [-0.387, 5.38, 17.46], [-3.797, 5.382, 17.454], [-7.208, 5.422, 17.471], [-10.598, 5.405, 17.475], [-12.291, 2.392, 18.324], [-15.679, 2.382, 18.324], [-2.09, 2.378, 18.312], [-5.501, 2.388, 18.315], [-8.904, 2.397, 18.318], [-12.299, 0.111, 19.318], [-15.687, 0.099, 19.319], [-2.085, 0.092, 19.308], [-5.489, 0.102, 19.3], [-8.901, 0.112, 19.305], [-13.988, 3.832, 19.332], [-0.387, 3.819, 19.322], [-3.792, 3.821, 19.313], [-7.199, 3.836, 19.32], [-10.598, 3.838, 19.324], [-13.998, 1.547, 20.316], [-0.392, 1.537, 20.31], [-3.785, 1.536, 20.293], [-7.192, 1.545, 20.294], [-10.602, 1.552, 20.302], [-12.305, 4.548, 21.18], [-15.691, 4.54, 21.183], [-2.084, 4.532, 21.169], [-5.486, 4.537, 21.158], [-8.903, 4.547, 21.165], [-12.298, 0.833, 22.162], [-15.685, 0.821, 22.168], [-2.087, 0.818, 22.151], [-5.488, 0.828, 22.128], [-8.91, 0.835, 22.135], [-13.998, 3.105, 22.179], [-0.392, 3.094, 22.174], [-3.785, 3.096, 22.155], [-7.197, 3.106, 22.148], [-10.605, 3.111, 22.163], [-13.981, 5.386, 23.184], [-0.4, 5.375, 23.177], [-3.786, 5.376, 23.145], [-7.202, 5.403, 23.122], [-10.604, 5.384, 23.162], [-12.278, 2.395, 24.023], [-15.682, 2.394, 24.036], [-2.094, 2.358, 24.017], [-5.483, 2.423, 23.973], [-8.912, 2.415, 23.982]]}, "structure_relaxed_in_r2scan": {"lattice_angstrom": [[0.0, 6.001, 0.0], [-16.992, 0.0, 0.0], [7.741, 0.006, 41.45]], "species": ["Pd", "Pd", "Pd", "Pd", "Pd", "Pd", "Pd", "Pd", "Pd", "Pd", "Si", "Si", "Si", "Si", "Si", "Si", "Si", "Si", "Si", "Si", "Pd", "Pd", "Pd", "Pd", "Pd", "Pd", "Pd", "Pd", "Pd", "Pd", "Pd", "P", "In", "P", "In", "In", "P", "P", "In", "In", "As", "In", "As", "As", "As", "In", "In", "P", "In", "P", "P", "In", "In", "In", "P", "As", "As", "As", "As", "In", "In", "In", "In", "In", "P", "In", "P", "In", "P", "In", "P", "As", "As", "As", "As", "In", "In", "In", "In", "In", "P", "In", "P", "In", "P", "In", "P", "As", "As", "As", "As", "In", "In", "In", "In", "In", "P", "In", "P", "In", "P", "In", "P", "In", "In", "In", "As", "As", "As", "In", "As", "In", "In", "P", "P", "P", "In", "In", "P", "In", "As", "As", "In", "In", "In", "As", "As", "Pd", "Pd", "Pd", "Pd", "Pd", "Pd", "Pd", "Pd", "Pd", "Pd", "Pd", "Pd", "Si", "Si", "Si", "Si", "Si", "Si", "Si", "Si", "Si", "Si", "Pd", "Pd", "Pd", "Pd", "Pd", "Pd", "Pd", "Pd", "Pd", "Pd", "Si", "Si", "Si", "Si", "Si", "Si", "Si", "Si", "Si", "Si", "Pd", "Pd", "Pd", "Pd", "Pd", "Pd", "Pd", "Pd", "Pd", "Pd", "Si", "Si", "Si", "Si", "Si", "Si", "Si", "Si", "Si", "Si", "Pd", "Pd", "Pd", "Pd", "Pd", "Pd", "Pd", "Pd", "Pd", "Pd", "Si", "Si", "Si", "Si", "Si", "Si", "Si", "Si", "Si", "Si"], "cartesian_positions_angstrom": [[-13.23, 0.114, -16.505], [-6.459, 0.071, -16.437], [-16.655, 0.106, -16.476], [-2.997, 0.095, -16.419], [-9.834, 0.057, -16.433], [-8.145, 3.744, -16.392], [-14.934, 3.832, -16.427], [-11.517, 3.795, -16.392], [-4.732, 3.795, -16.326], [-1.336, 3.797, -16.347], [-14.937, 1.579, -15.501], [-4.721, 1.532, -15.388], [-11.551, 1.546, -15.417], [-1.285, 1.56, -15.363], [-8.184, 1.413, -15.308], [-6.48, 4.534, -14.507], [-13.243, 4.58, -14.544], [-16.613, 4.59, -14.488], [-3.02, 4.554, -14.414], [-9.761, 4.493, -14.466], [-2.997, 0.908, -13.775], [-13.309, 0.866, -13.822], [-16.496, 0.911, -13.795], [-6.341, 0.769, -13.728], [-10.043, 0.745, -13.698], [-8.038, 3.047, -13.628], [-14.911, 3.162, -13.642], [-11.582, 3.177, -13.603], [-4.814, 3.22, -13.508], [-1.276, 3.191, -13.502], [-9.721, 4.464, -12.004], [-14.842, 1.336, -11.989], [-4.434, 5.547, -11.934], [-1.902, 1.524, -11.756], [-0.404, 5.393, -11.787], [-12.111, 5.727, -11.796], [-10.331, 2.13, -11.7], [-5.853, 1.841, -11.654], [-8.18, 0.626, -11.596], [-14.843, 2.79, -9.821], [-8.482, 4.643, -9.643], [-2.186, 2.801, -9.563], [-12.825, 4.53, -9.551], [-4.194, 4.523, -9.531], [-0.001, 4.303, -9.486], [-6.378, 3.07, -9.456], [-10.662, 3.094, -9.337], [-14.884, 1.544, -7.495], [-16.952, 0.016, -7.47], [-6.373, 1.514, -7.421], [-2.101, 1.454, -7.393], [-8.499, 0.074, -7.429], [-4.237, 0.072, -7.422], [-12.817, 0.064, -7.423], [-10.644, 1.469, -7.38], [-12.744, 4.501, -5.309], [-8.496, 4.501, -5.309], [-4.248, 4.501, -5.309], [-16.992, 4.501, -5.309], [-14.868, 2.953, -5.309], [-10.62, 2.953, -5.309], [-6.372, 2.953, -5.309], [-2.124, 2.953, -5.309], [-12.744, 0.047, -3.186], [-14.868, 1.5, -3.186], [-8.496, 0.047, -3.186], [-10.62, 1.5, -3.186], [-4.248, 0.047, -3.186], [-6.372, 1.5, -3.186], [-16.992, 0.047, -3.186], [-2.124, 1.5, -3.186], [-12.744, 4.501, -1.062], [-8.496, 4.501, -1.062], [-4.248, 4.501, -1.062], [-16.992, 4.501, -1.062], [-14.868, 2.953, -1.062], [-10.62, 2.953, -1.062], [-6.372, 2.953, -1.062], [-2.124, 2.953, -1.062], [-12.744, 0.047, 1.062], [-14.868, 1.5, 1.062], [-8.496, 0.047, 1.062], [-10.62, 1.5, 1.062], [-4.248, 0.047, 1.062], [-6.372, 1.5, 1.062], [-16.992, 0.047, 1.062], [-2.124, 1.5, 1.062], [-12.744, 4.501, 3.186], [-8.496, 4.501, 3.186], [-4.248, 4.501, 3.186], [-16.992, 4.501, 3.186], [-14.868, 2.953, 3.186], [-10.62, 2.953, 3.186], [-6.372, 2.953, 3.186], [-2.124, 2.953, 3.186], [-12.744, 0.047, 5.309], [-14.868, 1.5, 5.309], [-8.496, 0.047, 5.309], [-10.62, 1.5, 5.309], [-4.248, 0.047, 5.309], [-6.372, 1.5, 5.309], [-16.992, 0.047, 5.309], [-2.124, 1.5, 5.309], [-14.819, 2.997, 7.396], [-6.436, 2.992, 7.403], [-2.132, 2.992, 7.439], [-4.266, 4.516, 7.434], [-16.988, 4.517, 7.434], [-12.704, 4.489, 7.427], [-10.615, 2.898, 7.464], [-8.54, 4.503, 7.447], [-4.242, 0.278, 9.38], [-0.022, 0.284, 9.374], [-14.784, 1.521, 9.475], [-6.475, 1.508, 9.482], [-10.626, 1.271, 9.467], [-12.798, 5.882, 9.657], [-8.466, 5.871, 9.709], [-2.131, 1.745, 9.729], [-2.11, 3.796, 11.648], [-4.554, 4.93, 11.637], [-16.678, 4.959, 11.636], [-10.701, 2.296, 11.74], [-6.101, 2.555, 11.797], [-15.11, 2.594, 11.789], [-12.626, 4.298, 11.79], [-8.633, 4.249, 11.832], [-3.556, 1.516, 12.05], [-0.638, 1.525, 12.061], [-12.238, 0.209, 13.573], [-8.922, 0.191, 13.604], [-5.541, 0.244, 13.629], [-15.642, 0.248, 13.628], [-2.095, -0.032, 13.766], [-3.984, 3.749, 13.805], [-0.208, 3.753, 13.801], [-10.575, 3.944, 13.842], [-7.185, 3.898, 13.876], [-13.996, 3.904, 13.875], [-10.584, 1.599, 14.54], [-3.729, 1.498, 14.534], [-0.458, 1.503, 14.534], [-7.249, 1.589, 14.554], [-13.926, 1.588, 14.545], [-2.093, 4.374, 15.414], [-12.27, 4.58, 15.434], [-8.91, 4.57, 15.451], [-5.497, 4.568, 15.479], [-15.679, 4.567, 15.48], [-12.278, 0.814, 16.417], [-8.912, 0.814, 16.438], [-5.491, 0.804, 16.423], [-15.681, 0.808, 16.425], [-2.087, 0.747, 16.473], [-3.788, 3.059, 16.508], [-10.602, 3.117, 16.517], [-0.395, 3.058, 16.506], [-7.216, 3.114, 16.526], [-13.95, 3.112, 16.524], [-13.981, 5.427, 17.497], [-0.374, 5.375, 17.494], [-3.797, 5.381, 17.494], [-7.2, 5.433, 17.5], [-10.602, 5.421, 17.531], [-12.287, 2.394, 18.3], [-15.679, 2.387, 18.285], [-2.084, 2.383, 18.292], [-5.496, 2.392, 18.289], [-8.906, 2.405, 18.297], [-12.304, 0.117, 19.334], [-15.672, 0.111, 19.323], [-2.079, 0.104, 19.313], [-5.499, 0.112, 19.309], [-8.894, 0.123, 19.321], [-13.993, 3.808, 19.341], [-0.374, 3.799, 19.354], [-3.792, 3.803, 19.344], [-7.2, 3.814, 19.332], [-10.596, 3.819, 19.364], [-13.993, 1.531, 20.355], [-0.379, 1.512, 20.35], [-3.787, 1.514, 20.328], [-7.188, 1.528, 20.335], [-10.606, 1.527, 20.339], [-12.308, 4.533, 21.175], [-15.681, 4.52, 21.173], [-2.079, 4.512, 21.151], [-5.488, 4.524, 21.148], [-8.892, 4.529, 21.164], [-12.299, 0.811, 22.18], [-15.675, 0.799, 22.175], [-2.09, 0.799, 22.139], [-5.478, 0.81, 22.147], [-8.912, 0.818, 22.142], [-13.985, 3.117, 22.197], [-0.388, 3.106, 22.192], [-3.784, 3.112, 22.172], [-7.187, 3.115, 22.169], [-10.605, 3.123, 22.184], [-13.98, 5.386, 23.255], [-0.398, 5.383, 23.222], [-3.777, 5.39, 23.198], [-7.201, 5.414, 23.173], [-10.602, 5.393, 23.217], [-12.29, 2.414, 24.027], [-15.67, 2.393, 24.024], [-2.094, 2.364, 24.005], [-5.474, 2.44, 23.972], [-8.908, 2.436, 23.967]]}}, {"contact_face": "(110)", "contact_strains_percent": [-2.1, -2.9], "area_angstrom2": 76.5, "formula": "As18In39P20Pd36Si30", "electron_barrier_eV": 0.12, "hole_barrier_eV": 0.63, "interface_energy_J_per_m2": 0.56, "k_mesh": [4, 2, 1], "largest_force_eV_per_angstrom": 0.075, "relaxation_settled": true, "thickest_mixed_layer_angstrom": 0.8, "contact_atoms": 66, "contact_atoms_over_3.6_angstrom_from_the_semiconductors": 36, "structure_from_the_learned_potential": {"lattice_angstrom": [[0.0, 6.001, 0.0], [-12.744, 0.0, 0.0], [-0.525, -2.376, 39.34]], "species": ["Pd", "Pd", "Pd", "Pd", "Si", "Si", "Si", "Si", "Pd", "Pd", "Pd", "Pd", "Si", "Si", "Si", "In", "Pd", "Pd", "Pd", "Pd", "In", "P", "In", "P", "As", "In", "As", "In", "As", "In", "In", "P", "P", "In", "In", "P", "As", "As", "As", "In", "In", "In", "In", "P", "In", "P", "In", "P", "As", "As", "As", "In", "In", "In", "In", "P", "In", "P", "In", "P", "As", "As", "As", "In", "In", "In", "In", "P", "In", "P", "In", "P", "In", "In", "As", "In", "As", "As", "P", "In", "In", "P", "P", "In", "In", "As", "In", "As", "In", "As", "P", "In", "In", "P", "P", "In", "Pd", "Pd", "Pd", "Pd", "Si", "Si", "Si", "Pd", "Pd", "Pd", "Pd", "Si", "Si", "Si", "Si", "Pd", "Pd", "Pd", "Pd", "Si", "Si", "Si", "Si", "Pd", "Pd", "Pd", "Pd", "Si", "Si", "Si", "Si", "Pd", "Pd", "Pd", "Pd", "Si", "Si", "Si", "Si", "Pd", "Pd", "Pd", "Pd", "Si", "Si", "Si", "Si"], "cartesian_positions_angstrom": [[-3.55, 5.445, -15.668], [-9.921, 5.502, -15.484], [-6.833, 2.399, -15.448], [-0.386, 2.471, -15.495], [-1.162, 0.142, -15.055], [-7.626, 0.09, -14.673], [-5.088, 0.988, -14.593], [-11.442, 1.075, -14.402], [-2.75, 1.729, -14.244], [-5.791, 4.675, -14.11], [-12.25, 4.772, -14.044], [-9.14, 1.751, -13.936], [-3.48, 3.995, -13.669], [-1.128, 3.273, -13.132], [-7.301, 3.102, -12.95], [-9.869, 4.243, -12.873], [-4.941, 2.362, -12.677], [-1.967, 5.524, -12.698], [-11.666, 2.356, -12.354], [-7.638, 5.367, -12.124], [-4.594, 5.824, -11.717], [-1.396, 1.627, -11.64], [-12.042, 5.906, -11.431], [-6.842, 1.506, -11.399], [-8.543, 4.594, -9.824], [-10.578, 2.772, -9.767], [-4.318, 4.419, -9.52], [-2.069, 3.025, -9.532], [-12.613, 4.459, -9.368], [-6.557, 2.98, -9.315], [-8.534, 5.972, -7.515], [-10.57, 1.527, -7.479], [-2.119, 1.514, -7.442], [-4.224, 0.047, -7.434], [-12.702, 0.126, -7.365], [-6.39, 1.411, -7.347], [-8.496, 4.501, -5.309], [-4.248, 4.501, -5.309], [-12.744, 4.501, -5.309], [-10.62, 2.953, -5.309], [-6.372, 2.953, -5.309], [-2.124, 2.953, -5.309], [-8.496, 0.047, -3.186], [-10.62, 1.5, -3.186], [-4.248, 0.047, -3.186], [-6.372, 1.5, -3.186], [-12.744, 0.047, -3.186], [-2.124, 1.5, -3.186], [-8.496, 4.501, -1.062], [-4.248, 4.501, -1.062], [-12.744, 4.501, -1.062], [-10.62, 2.953, -1.062], [-6.372, 2.953, -1.062], [-2.124, 2.953, -1.062], [-8.496, 0.047, 1.062], [-10.62, 1.5, 1.062], [-4.248, 0.047, 1.062], [-6.372, 1.5, 1.062], [-12.744, 0.047, 1.062], [-2.124, 1.5, 1.062], [-8.496, 4.501, 3.186], [-4.248, 4.501, 3.186], [-12.744, 4.501, 3.186], [-10.62, 2.953, 3.186], [-6.372, 2.953, 3.186], [-2.124, 2.953, 3.186], [-8.496, 0.047, 5.309], [-10.62, 1.5, 5.309], [-4.248, 0.047, 5.309], [-6.372, 1.5, 5.309], [-12.744, 0.047, 5.309], [-2.124, 1.5, 5.309], [-2.117, 2.963, 7.396], [-10.634, 2.961, 7.421], [-4.252, 4.5, 7.436], [-6.372, 2.953, 7.436], [-8.497, 4.508, 7.444], [-12.742, 4.506, 7.462], [-2.11, 1.44, 9.448], [-8.522, 0.134, 9.517], [-4.262, 0.049, 9.559], [-10.66, 1.527, 9.556], [-6.367, 1.532, 9.605], [-12.733, 6.004, 9.635], [-1.926, 2.936, 11.476], [-8.584, 4.524, 11.574], [-6.4, 3.087, 11.665], [-4.138, 4.433, 11.65], [-10.768, 2.969, 11.682], [-12.739, 4.662, 11.974], [-1.721, 1.454, 13.588], [-3.843, 0.054, 13.708], [-8.745, 5.906, 13.773], [-10.691, 1.572, 13.882], [-6.979, 2.121, 14.004], [-0.618, 3.718, 14.72], [-12.544, 0.253, 14.715], [-3.123, 2.949, 14.909], [-9.227, 3.125, 15.003], [-6.193, 0.11, 15.057], [-6.891, 3.823, 15.504], [-10.892, 4.776, 15.808], [-4.512, 4.619, 15.95], [-11.534, 2.394, 16.3], [-2.155, 5.34, 16.376], [-8.533, 5.36, 16.497], [-5.254, 2.352, 16.601], [-2.868, 1.645, 16.834], [-9.255, 1.663, 16.94], [-0.378, 0.745, 17.117], [-6.826, 0.762, 17.435], [-7.582, 3.097, 17.934], [-4.425, 0.072, 17.939], [-10.804, 0.112, 17.924], [-1.136, 3.025, 17.847], [-5.211, 3.806, 18.462], [-11.556, 3.77, 18.282], [-2.676, 4.631, 18.75], [-9.129, 4.674, 18.918], [-0.361, 5.351, 19.276], [-6.758, 5.347, 19.458], [-3.498, 2.351, 19.33], [-9.884, 2.368, 19.402], [-1.107, 1.641, 19.812], [-7.545, 1.659, 19.94], [-5.052, 0.804, 20.341], [-11.432, 0.775, 20.339], [-2.668, 0.074, 20.772], [-9.069, 0.096, 20.94], [-5.839, 3.075, 20.896], [-12.189, 3.093, 20.828], [-3.432, 3.794, 21.293], [-9.838, 3.767, 21.444], [-0.973, 4.681, 21.805], [-7.407, 4.628, 21.907], [-11.39, 5.376, 22.348], [-5.011, 5.346, 22.297], [-1.741, 2.345, 22.26], [-8.141, 2.349, 22.478], [-12.126, 1.702, 22.894], [-5.813, 1.6, 22.86], [-3.282, 0.779, 23.202], [-9.73, 0.786, 23.447]]}, "structure_relaxed_in_r2scan": {"lattice_angstrom": [[0.0, 6.001, 0.0], [-12.744, 0.0, 0.0], [-0.45, -2.365, 39.404]], "species": ["Pd", "Pd", "Pd", "Pd", "Si", "Si", "Si", "Si", "Pd", "Pd", "Pd", "Pd", "Si", "Si", "Si", "In", "Pd", "Pd", "Pd", "Pd", "In", "P", "In", "P", "As", "In", "As", "In", "As", "In", "In", "P", "P", "In", "In", "P", "As", "As", "As", "In", "In", "In", "In", "P", "In", "P", "In", "P", "As", "As", "As", "In", "In", "In", "In", "P", "In", "P", "In", "P", "As", "As", "As", "In", "In", "In", "In", "P", "In", "P", "In", "P", "In", "In", "As", "In", "As", "As", "P", "In", "In", "P", "P", "In", "In", "As", "In", "As", "In", "As", "P", "In", "In", "P", "P", "In", "Pd", "Pd", "Pd", "Pd", "Si", "Si", "Si", "Pd", "Pd", "Pd", "Pd", "Si", "Si", "Si", "Si", "Pd", "Pd", "Pd", "Pd", "Si", "Si", "Si", "Si", "Pd", "Pd", "Pd", "Pd", "Si", "Si", "Si", "Si", "Pd", "Pd", "Pd", "Pd", "Si", "Si", "Si", "Si", "Pd", "Pd", "Pd", "Pd", "Si", "Si", "Si", "Si"], "cartesian_positions_angstrom": [[-3.527, 5.42, -15.648], [-9.888, 5.454, -15.477], [-6.841, 2.398, -15.458], [-0.411, 2.463, -15.552], [-1.156, 0.13, -15.07], [-7.593, 0.083, -14.745], [-5.081, 0.963, -14.616], [-11.438, 1.069, -14.457], [-2.749, 1.752, -14.237], [-5.792, 4.678, -14.059], [-12.234, 4.769, -14.063], [-9.142, 1.735, -13.966], [-3.491, 3.991, -13.606], [-1.103, 3.261, -13.166], [-7.294, 3.075, -12.973], [-9.864, 4.185, -12.881], [-4.957, 2.322, -12.678], [-1.912, 5.529, -12.72], [-11.654, 2.31, -12.348], [-7.642, 5.345, -12.094], [-4.529, 5.834, -11.719], [-1.345, 1.648, -11.635], [-12.037, 5.849, -11.455], [-6.87, 1.495, -11.399], [-8.575, 4.596, -9.815], [-10.607, 2.748, -9.802], [-4.332, 4.435, -9.51], [-2.083, 3.04, -9.539], [-12.63, 4.463, -9.349], [-6.553, 2.985, -9.334], [-8.551, 5.98, -7.521], [-10.583, 1.542, -7.472], [-2.129, 1.526, -7.443], [-4.232, 0.051, -7.428], [-12.711, 0.13, -7.367], [-6.404, 1.426, -7.347], [-8.496, 4.501, -5.309], [-4.248, 4.501, -5.309], [-12.744, 4.501, -5.309], [-10.62, 2.953, -5.309], [-6.372, 2.953, -5.309], [-2.124, 2.953, -5.309], [-8.496, 0.047, -3.186], [-10.62, 1.5, -3.186], [-4.248, 0.047, -3.186], [-6.372, 1.5, -3.186], [-12.744, 0.047, -3.186], [-2.124, 1.5, -3.186], [-8.496, 4.501, -1.062], [-4.248, 4.501, -1.062], [-12.744, 4.501, -1.062], [-10.62, 2.953, -1.062], [-6.372, 2.953, -1.062], [-2.124, 2.953, -1.062], [-8.496, 0.047, 1.062], [-10.62, 1.5, 1.062], [-4.248, 0.047, 1.062], [-6.372, 1.5, 1.062], [-12.744, 0.047, 1.062], [-2.124, 1.5, 1.062], [-8.496, 4.501, 3.186], [-4.248, 4.501, 3.186], [-12.744, 4.501, 3.186], [-10.62, 2.953, 3.186], [-6.372, 2.953, 3.186], [-2.124, 2.953, 3.186], [-8.496, 0.047, 5.309], [-10.62, 1.5, 5.309], [-4.248, 0.047, 5.309], [-6.372, 1.5, 5.309], [-12.744, 0.047, 5.309], [-2.124, 1.5, 5.309], [-2.113, 2.973, 7.395], [-10.637, 2.961, 7.425], [-4.256, 4.498, 7.416], [-6.377, 2.956, 7.435], [-8.504, 4.51, 7.44], [-12.74, 4.517, 7.461], [-2.105, 1.448, 9.438], [-8.529, 0.124, 9.523], [-4.254, 0.048, 9.535], [-10.662, 1.534, 9.56], [-6.375, 1.519, 9.58], [-12.736, 6.004, 9.646], [-1.931, 2.905, 11.5], [-8.576, 4.552, 11.603], [-6.406, 3.077, 11.641], [-4.144, 4.393, 11.575], [-10.758, 3.008, 11.674], [-12.755, 4.671, 11.966], [-1.842, 1.416, 13.611], [-3.887, -0.057, 13.656], [-8.768, 5.974, 13.797], [-10.745, 1.612, 13.864], [-6.939, 2.118, 13.976], [-0.625, 3.726, 14.77], [-12.602, 0.27, 14.676], [-3.103, 3.017, 14.924], [-9.225, 3.12, 15.015], [-6.194, 0.106, 15.089], [-6.92, 3.822, 15.49], [-10.914, 4.792, 15.781], [-4.51, 4.618, 15.938], [-11.543, 2.397, 16.269], [-2.15, 5.369, 16.404], [-8.574, 5.38, 16.472], [-5.288, 2.374, 16.566], [-2.903, 1.656, 16.837], [-9.291, 1.658, 16.962], [-0.375, 0.762, 17.113], [-6.854, 0.746, 17.454], [-7.611, 3.087, 17.923], [-4.488, 0.066, 17.884], [-10.832, 0.078, 17.929], [-1.158, 3.015, 17.865], [-5.248, 3.789, 18.48], [-11.584, 3.747, 18.286], [-2.696, 4.664, 18.741], [-9.114, 4.69, 18.933], [-0.385, 5.367, 19.287], [-6.755, 5.351, 19.505], [-3.519, 2.347, 19.331], [-9.879, 2.362, 19.403], [-1.124, 1.651, 19.828], [-7.552, 1.677, 19.968], [-5.008, 0.771, 20.349], [-11.399, 0.732, 20.348], [-2.637, 0.06, 20.835], [-9.048, 0.066, 20.983], [-5.805, 3.051, 20.929], [-12.171, 3.071, 20.806], [-3.425, 3.763, 21.329], [-9.844, 3.729, 21.476], [-0.896, 4.696, 21.795], [-7.348, 4.642, 21.945], [-11.33, 5.368, 22.41], [-4.962, 5.339, 22.346], [-1.686, 2.374, 22.272], [-8.096, 2.356, 22.461], [-12.079, 1.733, 22.924], [-5.756, 1.624, 22.945], [-3.216, 0.773, 23.231], [-9.66, 0.772, 23.485]]}}, {"contact_face": "(010)", "contact_strains_percent": [1.5, -2.1], "area_angstrom2": 102.0, "formula": "As25In48P24Pd48Si41", "electron_barrier_eV": 0.09, "hole_barrier_eV": 0.66, "interface_energy_J_per_m2": 0.71, "rough_electron_barriers_at_the_semiconductors_upper_and_lower_faces_from_the_field_in_its_middle_eV": [0.29, -0.11], "k_mesh": [4, 2, 1], "largest_force_eV_per_angstrom": 0.08, "relaxation_settled": true, "thickest_mixed_layer_angstrom": 0.0, "contact_atoms": 89, "contact_atoms_over_3.6_angstrom_from_the_semiconductors": 58, "structure_from_the_learned_potential": {"lattice_angstrom": [[0.0, 6.001, 0.0], [-16.992, 0.0, 0.0], [-5.655, -0.713, 38.687]], "species": ["Pd", "Pd", "Pd", "Pd", "Si", "Si", "Si", "Pd", "Si", "Si", "Pd", "Si", "Pd", "Pd", "Pd", "Si", "Pd", "Pd", "Si", "Si", "Pd", "Si", "P", "In", "As", "In", "P", "P", "In", "P", "In", "As", "In", "In", "As", "In", "As", "In", "As", "P", "In", "P", "In", "P", "P", "In", "In", "As", "As", "As", "As", "In", "In", "In", "In", "In", "P", "In", "P", "In", "P", "In", "P", "As", "As", "As", "As", "In", "In", "In", "In", "In", "P", "In", "P", "In", "P", "In", "P", "As", "As", "As", "As", "In", "In", "In", "In", "In", "P", "In", "P", "In", "P", "In", "P", "As", "In", "As", "In", "In", "In", "As", "As", "P", "In", "In", "P", "P", "In", "P", "In", "As", "In", "In", "As", "As", "In", "In", "As", "Pd", "Pd", "Pd", "Pd", "Si", "Pd", "Pd", "Si", "Si", "Si", "Si", "Pd", "Pd", "Pd", "Pd", "Pd", "Si", "Si", "Pd", "Si", "Si", "Si", "Pd", "Pd", "Pd", "Pd", "Pd", "Pd", "Si", "Si", "Si", "Pd", "Pd", "Pd", "Si", "Si", "Si", "Si", "Si", "Si", "Pd", "Pd", "Pd", "Si", "Si", "Si", "Pd", "Pd", "Pd", "Pd", "Pd", "Pd", "Si", "Si", "Si", "Pd", "Pd", "Pd", "Si", "Si", "Si", "Si", "Si", "Si", "Pd", "Pd", "Pd"], "cartesian_positions_angstrom": [[-7.327, 1.241, -15.53], [-1.725, 1.224, -15.478], [-4.43, 1.886, -15.465], [-15.827, 1.94, -15.46], [-9.203, 5.665, -15.42], [-12.025, 3.481, -15.352], [-14.953, 5.688, -15.306], [-10.167, 1.934, -15.426], [-6.288, 3.482, -15.347], [-0.736, 3.483, -15.281], [-13.046, 1.275, -15.303], [-3.639, 5.586, -15.228], [-13.166, 4.896, -13.864], [-7.405, 4.963, -13.87], [-16.018, 4.232, -13.815], [-8.397, 2.805, -13.89], [-10.28, 4.28, -13.811], [-1.844, 4.912, -13.722], [-11.288, 0.535, -13.714], [-2.609, 2.635, -13.673], [-4.588, 3.995, -13.642], [-14.208, 2.708, -13.639], [-7.303, 1.15, -12.889], [-16.842, 0.065, -12.063], [-5.467, 2.156, -11.998], [-4.048, 5.874, -11.824], [-1.994, 1.491, -11.797], [-14.818, 1.647, -11.695], [-9.021, 5.595, -11.671], [-10.869, 1.335, -11.593], [-12.997, 5.895, -11.372], [0.0, 4.646, -9.72], [-2.067, 3.011, -9.623], [-6.228, 2.977, -9.558], [-4.168, 4.595, -9.523], [-14.997, 2.982, -9.502], [-8.467, 4.363, -9.489], [-10.646, 2.917, -9.514], [-12.801, 4.368, -9.344], [-2.087, 1.56, -7.478], [-0.036, 6.016, -7.46], [-6.355, 1.495, -7.464], [-8.476, 0.04, -7.428], [-14.922, 1.487, -7.429], [-10.617, 1.452, -7.425], [-4.189, 0.106, -7.392], [-12.781, 0.091, -7.367], [-12.744, 4.501, -5.309], [-8.496, 4.501, -5.309], [-4.248, 4.501, -5.309], [-16.992, 4.501, -5.309], [-14.868, 2.953, -5.309], [-10.62, 2.953, -5.309], [-6.372, 2.953, -5.309], [-2.124, 2.953, -5.309], [-12.744, 0.047, -3.186], [-14.868, 1.5, -3.186], [-8.496, 0.047, -3.186], [-10.62, 1.5, -3.186], [-4.248, 0.047, -3.186], [-6.372, 1.5, -3.186], [-16.992, 0.047, -3.186], [-2.124, 1.5, -3.186], [-12.744, 4.501, -1.062], [-8.496, 4.501, -1.062], [-4.248, 4.501, -1.062], [-16.992, 4.501, -1.062], [-14.868, 2.953, -1.062], [-10.62, 2.953, -1.062], [-6.372, 2.953, -1.062], [-2.124, 2.953, -1.062], [-12.744, 0.047, 1.062], [-14.868, 1.5, 1.062], [-8.496, 0.047, 1.062], [-10.62, 1.5, 1.062], [-4.248, 0.047, 1.062], [-6.372, 1.5, 1.062], [-16.992, 0.047, 1.062], [-2.124, 1.5, 1.062], [-12.744, 4.501, 3.186], [-8.496, 4.501, 3.186], [-4.248, 4.501, 3.186], [-16.992, 4.501, 3.186], [-14.868, 2.953, 3.186], [-10.62, 2.953, 3.186], [-6.372, 2.953, 3.186], [-2.124, 2.953, 3.186], [-12.744, 0.047, 5.309], [-14.868, 1.5, 5.309], [-8.496, 0.047, 5.309], [-10.62, 1.5, 5.309], [-4.248, 0.047, 5.309], [-6.372, 1.5, 5.309], [-16.992, 0.047, 5.309], [-2.124, 1.5, 5.309], [-16.971, 4.441, 7.379], [-2.152, 2.975, 7.394], [-4.288, 4.496, 7.424], [-14.827, 2.95, 7.422], [-6.41, 2.938, 7.441], [-10.628, 2.966, 7.443], [-12.739, 4.544, 7.483], [-8.51, 4.518, 7.487], [-2.089, 1.403, 9.404], [-16.954, 0.002, 9.456], [-4.279, 0.051, 9.545], [-6.419, 1.5, 9.59], [-14.908, 1.556, 9.588], [-12.763, 0.116, 9.626], [-10.622, 1.545, 9.602], [-8.528, 0.034, 9.663], [-4.152, 4.044, 11.404], [-1.818, 2.642, 11.626], [-14.977, 3.074, 11.729], [-0.103, 4.78, 11.791], [-12.824, 4.579, 11.807], [-10.789, 2.904, 11.818], [-6.559, 2.881, 11.841], [-8.631, 4.692, 12.006], [-7.151, 0.534, 13.054], [-4.42, 1.377, 13.179], [-15.71, 0.844, 13.17], [-1.599, 0.499, 13.27], [-3.577, 5.156, 13.338], [-9.888, 0.759, 13.202], [-12.782, 0.624, 13.211], [-8.306, 1.898, 14.591], [-14.125, 1.908, 14.626], [-5.58, 5.892, 14.699], [-2.689, 1.976, 14.774], [-7.43, 4.18, 14.702], [-10.27, 3.392, 14.73], [-13.146, 4.155, 14.727], [-1.838, 4.247, 14.936], [-15.98, 3.441, 14.823], [-11.247, 5.675, 14.746], [-16.894, 5.703, 14.83], [-4.562, 3.601, 14.985], [-12.038, 2.789, 16.338], [-0.682, 2.792, 16.464], [-6.451, 2.828, 16.393], [-13.024, 0.487, 16.392], [-1.683, 0.544, 16.554], [-7.379, 0.494, 16.431], [-15.837, 1.163, 16.5], [-4.56, 1.243, 16.508], [-10.191, 1.139, 16.443], [-14.854, 4.849, 16.376], [-3.554, 5.014, 16.578], [-9.198, 4.835, 16.332], [-13.044, 4.194, 18.136], [-1.72, 4.222, 18.198], [-7.416, 4.21, 18.182], [-14.005, 1.905, 18.124], [-2.714, 1.956, 18.224], [-8.364, 1.905, 18.139], [-11.194, 5.754, 18.126], [-16.839, 5.763, 18.196], [-5.581, 5.802, 18.188], [-10.224, 3.468, 18.12], [-15.866, 3.479, 18.186], [-4.582, 3.517, 18.195], [-12.042, 2.774, 19.851], [-0.745, 2.794, 19.926], [-6.418, 2.793, 19.904], [-13.008, 0.474, 19.832], [-1.716, 0.487, 19.908], [-7.386, 0.482, 19.904], [-15.86, 1.212, 19.897], [-4.56, 1.223, 19.899], [-10.197, 1.194, 19.841], [-14.865, 4.929, 19.867], [-3.579, 4.939, 19.91], [-9.235, 4.901, 19.865], [-13.023, 4.202, 21.572], [-1.752, 4.221, 21.684], [-7.42, 4.174, 21.646], [-13.992, 1.936, 21.528], [-2.729, 1.926, 21.612], [-8.395, 1.922, 21.576], [-11.153, 5.779, 21.614], [-16.884, 5.783, 21.594], [-5.567, 5.783, 21.645], [-10.23, 3.486, 21.558], [-15.874, 3.504, 21.566], [-4.584, 3.524, 21.578]]}, "structure_relaxed_in_r2scan": {"lattice_angstrom": [[0.0, 6.001, 0.0], [-16.992, 0.0, 0.0], [-5.652, -0.701, 38.729]], "species": ["Pd", "Pd", "Pd", "Pd", "Si", "Si", "Si", "Pd", "Si", "Si", "Pd", "Si", "Pd", "Pd", "Pd", "Si", "Pd", "Pd", "Si", "Si", "Pd", "Si", "P", "In", "As", "In", "P", "P", "In", "P", "In", "As", "In", "In", "As", "In", "As", "In", "As", "P", "In", "P", "In", "P", "P", "In", "In", "As", "As", "As", "As", "In", "In", "In", "In", "In", "P", "In", "P", "In", "P", "In", "P", "As", "As", "As", "As", "In", "In", "In", "In", "In", "P", "In", "P", "In", "P", "In", "P", "As", "As", "As", "As", "In", "In", "In", "In", "In", "P", "In", "P", "In", "P", "In", "P", "As", "In", "As", "In", "In", "In", "As", "As", "P", "In", "In", "P", "P", "In", "P", "In", "As", "In", "In", "As", "As", "In", "In", "As", "Pd", "Pd", "Pd", "Pd", "Si", "Pd", "Pd", "Si", "Si", "Si", "Si", "Pd", "Pd", "Pd", "Pd", "Pd", "Si", "Si", "Pd", "Si", "Si", "Si", "Pd", "Pd", "Pd", "Pd", "Pd", "Pd", "Si", "Si", "Si", "Pd", "Pd", "Pd", "Si", "Si", "Si", "Si", "Si", "Si", "Pd", "Pd", "Pd", "Si", "Si", "Si", "Pd", "Pd", "Pd", "Pd", "Pd", "Pd", "Si", "Si", "Si", "Pd", "Pd", "Pd", "Si", "Si", "Si", "Si", "Si", "Si", "Pd", "Pd", "Pd"], "cartesian_positions_angstrom": [[-7.325, 1.246, -15.549], [-1.743, 1.228, -15.462], [-4.448, 1.86, -15.44], [-15.827, 1.937, -15.445], [-9.193, 5.678, -15.452], [-12.014, 3.469, -15.34], [-14.95, 5.696, -15.331], [-10.173, 1.915, -15.406], [-6.299, 3.481, -15.358], [-0.736, 3.434, -15.28], [-13.059, 1.294, -15.289], [-3.674, 5.582, -15.275], [-13.167, 4.891, -13.883], [-7.418, 4.951, -13.863], [-16.035, 4.261, -13.849], [-8.395, 2.784, -13.89], [-10.262, 4.316, -13.843], [-1.856, 4.92, -13.778], [-11.306, 0.541, -13.694], [-2.613, 2.658, -13.634], [-4.598, 4.008, -13.673], [-14.238, 2.717, -13.625], [-7.294, 1.146, -12.882], [-16.832, 0.076, -12.108], [-5.448, 2.134, -11.981], [-4.032, 5.863, -11.844], [-1.989, 1.499, -11.797], [-14.818, 1.662, -11.669], [-9.015, 5.598, -11.677], [-10.903, 1.279, -11.54], [-13.034, 5.862, -11.39], [0.008, 4.662, -9.728], [-2.05, 3.008, -9.622], [-6.207, 2.964, -9.565], [-4.156, 4.597, -9.532], [-15.006, 2.98, -9.484], [-8.454, 4.354, -9.499], [-10.638, 2.904, -9.526], [-12.8, 4.352, -9.348], [-2.08, 1.562, -7.467], [-0.034, 6.008, -7.464], [-6.348, 1.496, -7.457], [-8.474, 0.031, -7.442], [-14.92, 1.478, -7.416], [-10.611, 1.456, -7.418], [-4.182, 0.102, -7.403], [-12.771, 0.083, -7.386], [-12.744, 4.501, -5.309], [-8.496, 4.501, -5.309], [-4.248, 4.501, -5.309], [-16.992, 4.501, -5.309], [-14.868, 2.953, -5.309], [-10.62, 2.953, -5.309], [-6.372, 2.953, -5.309], [-2.124, 2.953, -5.309], [-12.744, 0.047, -3.186], [-14.868, 1.5, -3.186], [-8.496, 0.047, -3.186], [-10.62, 1.5, -3.186], [-4.248, 0.047, -3.186], [-6.372, 1.5, -3.186], [-16.992, 0.047, -3.186], [-2.124, 1.5, -3.186], [-12.744, 4.501, -1.062], [-8.496, 4.501, -1.062], [-4.248, 4.501, -1.062], [-16.992, 4.501, -1.062], [-14.868, 2.953, -1.062], [-10.62, 2.953, -1.062], [-6.372, 2.953, -1.062], [-2.124, 2.953, -1.062], [-12.744, 0.047, 1.062], [-14.868, 1.5, 1.062], [-8.496, 0.047, 1.062], [-10.62, 1.5, 1.062], [-4.248, 0.047, 1.062], [-6.372, 1.5, 1.062], [-16.992, 0.047, 1.062], [-2.124, 1.5, 1.062], [-12.744, 4.501, 3.186], [-8.496, 4.501, 3.186], [-4.248, 4.501, 3.186], [-16.992, 4.501, 3.186], [-14.868, 2.953, 3.186], [-10.62, 2.953, 3.186], [-6.372, 2.953, 3.186], [-2.124, 2.953, 3.186], [-12.744, 0.047, 5.309], [-14.868, 1.5, 5.309], [-8.496, 0.047, 5.309], [-10.62, 1.5, 5.309], [-4.248, 0.047, 5.309], [-6.372, 1.5, 5.309], [-16.992, 0.047, 5.309], [-2.124, 1.5, 5.309], [-16.984, 4.456, 7.383], [-2.148, 2.96, 7.416], [-4.273, 4.498, 7.432], [-14.838, 2.965, 7.415], [-6.39, 2.933, 7.446], [-10.621, 2.97, 7.447], [-12.74, 4.541, 7.45], [-8.498, 4.508, 7.456], [-2.084, 1.413, 9.443], [-16.938, 0.017, 9.467], [-4.265, 0.025, 9.587], [-6.406, 1.483, 9.566], [-14.903, 1.588, 9.553], [-12.768, 0.141, 9.565], [-10.622, 1.559, 9.597], [-8.537, 0.03, 9.625], [-4.153, 3.948, 11.448], [-1.746, 2.652, 11.693], [-14.883, 3.039, 11.764], [-0.004, 4.82, 11.822], [-12.78, 4.614, 11.701], [-10.768, 2.924, 11.845], [-6.616, 2.833, 11.838], [-8.627, 4.704, 11.943], [-7.153, 0.502, 13.042], [-4.412, 1.407, 13.165], [-15.736, 0.871, 13.234], [-1.589, 0.5, 13.32], [-3.591, 5.187, 13.312], [-9.874, 0.785, 13.243], [-12.808, 0.558, 13.257], [-8.246, 1.941, 14.552], [-14.09, 1.95, 14.601], [-5.592, 5.896, 14.686], [-2.692, 1.998, 14.784], [-7.415, 4.205, 14.744], [-10.26, 3.367, 14.732], [-13.141, 4.151, 14.806], [-1.858, 4.243, 14.948], [-15.988, 3.426, 14.813], [-11.238, 5.637, 14.747], [-16.897, 5.657, 14.846], [-4.568, 3.633, 14.95], [-12.009, 2.762, 16.343], [-0.68, 2.777, 16.44], [-6.418, 2.817, 16.384], [-13.022, 0.513, 16.384], [-1.707, 0.552, 16.557], [-7.363, 0.53, 16.422], [-15.848, 1.134, 16.482], [-4.537, 1.248, 16.472], [-10.176, 1.104, 16.449], [-14.853, 4.848, 16.357], [-3.572, 5.002, 16.583], [-9.18, 4.845, 16.308], [-13.057, 4.175, 18.136], [-1.739, 4.199, 18.171], [-7.423, 4.197, 18.156], [-14.036, 1.884, 18.114], [-2.77, 1.941, 18.225], [-8.382, 1.891, 18.143], [-11.22, 5.762, 18.114], [-16.872, 5.776, 18.186], [-5.608, 5.841, 18.186], [-10.235, 3.481, 18.104], [-15.884, 3.496, 18.176], [-4.606, 3.535, 18.23], [-12.021, 2.792, 19.864], [-0.724, 2.835, 19.944], [-6.422, 2.84, 19.94], [-13.004, 0.5, 19.846], [-1.721, 0.515, 19.906], [-7.381, 0.494, 19.938], [-15.862, 1.187, 19.898], [-4.576, 1.203, 19.954], [-10.19, 1.173, 19.846], [-14.847, 4.909, 19.868], [-3.55, 4.928, 19.935], [-9.203, 4.87, 19.869], [-13.04, 4.184, 21.606], [-1.77, 4.219, 21.747], [-7.443, 4.159, 21.752], [-14.023, 1.925, 21.554], [-2.746, 1.918, 21.641], [-8.431, 1.898, 21.609], [-11.176, 5.792, 21.644], [-16.921, 5.817, 21.632], [-5.595, 5.789, 21.717], [-10.239, 3.494, 21.575], [-15.893, 3.528, 21.589], [-4.59, 3.546, 21.599]]}}, {"contact_face": "(011)", "contact_strains_percent": [4.5, -6.8], "area_angstrom2": 76.5, "formula": "As18In40P21Pd42Si32", "electron_barrier_eV": 0.04, "hole_barrier_eV": 0.71, "interface_energy_J_per_m2": 0.58, "k_mesh": [4, 4, 1], "largest_force_eV_per_angstrom": 0.079, "relaxation_settled": true, "thickest_mixed_layer_angstrom": 1.8, "contact_atoms": 74, "contact_atoms_over_3.6_angstrom_from_the_semiconductors": 47, "structure_from_the_learned_potential": {"lattice_angstrom": [[4.248, 6.001, 0.0], [-8.496, 6.001, 0.0], [0.887, 2.864, 41.642]], "species": ["Pd", "Pd", "Pd", "Pd", "Si", "Si", "Si", "Si", "Si", "Si", "Si", "Si", "Pd", "Pd", "Pd", "Pd", "Pd", "Pd", "Pd", "Pd", "P", "Pd", "In", "In", "P", "P", "In", "In", "As", "In", "As", "As", "In", "P", "In", "P", "In", "In", "P", "As", "As", "As", "In", "In", "In", "In", "P", "In", "P", "In", "P", "As", "As", "As", "In", "In", "In", "In", "P", "In", "P", "In", "P", "As", "As", "As", "In", "In", "In", "In", "P", "In", "P", "In", "P", "In", "In", "As", "In", "As", "As", "P", "P", "In", "In", "In", "P", "In", "In", "As", "As", "As", "In", "Pd", "In", "P", "In", "P", "In", "In", "P", "Pd", "Pd", "Pd", "Pd", "Pd", "Pd", "Pd", "Pd", "Si", "Si", "Si", "Si", "Si", "Si", "Si", "Si", "Pd", "Pd", "Pd", "Pd", "Pd", "Pd", "Pd", "Pd", "Si", "Si", "Si", "Si", "Si", "Si", "Si", "Si", "Pd", "Pd", "Pd", "Pd", "Pd", "Pd", "Pd", "Pd", "Si", "Si", "Si", "Si", "Si", "Si", "Si", "Si", "Pd", "Pd", "Pd", "Pd"], "cartesian_positions_angstrom": [[0.564, 6.357, -16.588], [0.597, 1.784, -16.625], [-3.718, 9.351, -16.451], [-3.639, 4.812, -16.452], [-1.7, 1.628, -15.837], [1.18, 4.074, -15.793], [-5.913, 4.619, -15.696], [-3.189, 7.146, -15.665], [-6.471, 6.902, -14.631], [-0.883, 7.395, -14.485], [-5.094, 10.371, -14.465], [-2.265, 3.774, -14.443], [-0.269, 5.103, -14.265], [-0.29, 0.674, -14.143], [-4.586, 3.663, -13.872], [-4.45, 8.117, -13.789], [1.356, 7.464, -13.768], [-2.713, 6.034, -13.61], [-2.862, 10.585, -13.596], [1.552, 3.109, -13.565], [-2.247, 8.468, -12.598], [-1.064, 3.091, -12.535], [-4.85, 5.766, -12.026], [0.508, 5.262, -11.8], [-6.44, 7.787, -11.614], [2.14, 7.245, -11.485], [-8.341, 6.021, -11.522], [-2.073, 8.908, -9.807], [-4.271, 4.565, -9.686], [-2.206, 2.949, -9.55], [-4.182, 10.44, -9.469], [-0.02, 4.429, -9.4], [-6.332, 8.955, -9.372], [-2.129, 7.54, -7.549], [-4.213, 6.02, -7.463], [2.121, 7.506, -7.422], [0.008, 0.058, -7.402], [-0.025, 6.113, -7.382], [-6.342, 7.442, -7.354], [-4.248, 4.501, -5.309], [-4.248, 10.502, -5.309], [0.0, 4.501, -5.309], [-2.124, 8.954, -5.309], [-6.372, 8.954, -5.309], [-2.124, 2.953, -5.309], [-4.248, 6.048, -3.186], [-2.124, 7.501, -3.186], [0.0, 0.047, -3.186], [-6.372, 7.501, -3.186], [0.0, 6.048, -3.186], [-2.124, 1.5, -3.186], [-4.248, 4.501, -1.062], [-4.248, 10.502, -1.062], [0.0, 4.501, -1.062], [-2.124, 8.954, -1.062], [-6.372, 8.954, -1.062], [-2.124, 2.953, -1.062], [-4.248, 6.048, 1.062], [-2.124, 7.501, 1.062], [0.0, 0.047, 1.062], [-6.372, 7.501, 1.062], [0.0, 6.048, 1.062], [-2.124, 1.5, 1.062], [-4.248, 4.501, 3.186], [-4.248, 10.502, 3.186], [0.0, 4.501, 3.186], [-2.124, 8.954, 3.186], [-6.372, 8.954, 3.186], [-2.124, 2.953, 3.186], [-4.248, 6.048, 5.309], [-2.124, 7.501, 5.309], [0.0, 0.047, 5.309], [-6.372, 7.501, 5.309], [0.0, 6.048, 5.309], [-2.124, 1.5, 5.309], [-6.379, 8.973, 7.391], [-2.13, 2.963, 7.393], [-0.013, 4.504, 7.429], [-2.115, 8.954, 7.445], [-4.242, 10.494, 7.456], [-4.242, 4.518, 7.473], [-6.372, 7.478, 9.474], [2.1, 7.461, 9.465], [-0.033, 6.052, 9.55], [-0.017, 0.054, 9.574], [-4.207, 6.114, 9.577], [-2.109, 7.572, 9.641], [-2.152, 2.907, 11.545], [-6.404, 8.879, 11.604], [-0.027, 4.441, 11.624], [-4.234, 4.547, 11.728], [-4.257, 10.559, 11.814], [-2.114, 8.977, 11.839], [0.042, 0.607, 13.364], [-5.63, 6.956, 13.633], [2.077, 7.475, 13.65], [0.026, 5.9, 13.801], [-1.652, 7.865, 14.146], [-3.646, 4.716, 14.331], [-5.15, 10.338, 14.502], [0.517, 1.885, 15.209], [-3.31, 7.123, 15.635], [-3.134, 2.463, 15.652], [1.014, 4.197, 15.816], [-7.321, 5.684, 15.924], [-1.407, 9.501, 15.953], [-1.507, 5.117, 16.104], [-5.737, 8.14, 16.261], [2.832, 6.506, 16.297], [-1.013, 2.891, 16.728], [-3.641, 9.345, 16.772], [-5.102, 5.807, 16.792], [0.496, 6.326, 16.851], [-0.015, 8.692, 17.823], [-2.808, 6.148, 17.872], [-4.244, 11.621, 18.023], [1.409, 3.145, 18.022], [-2.264, 8.473, 18.704], [-2.233, 3.942, 18.748], [-6.48, 6.905, 18.777], [1.96, 5.458, 18.802], [-0.572, 6.396, 19.079], [-4.815, 9.354, 19.031], [-4.744, 4.856, 19.099], [-0.537, 1.85, 19.028], [-4.194, 7.171, 19.826], [0.0, 4.185, 19.865], [-2.774, 10.643, 19.86], [1.427, 7.7, 19.813], [-1.841, 7.522, 20.977], [2.442, 4.494, 20.983], [-3.285, 4.034, 20.982], [-7.535, 7.049, 20.983], [-5.487, 8.298, 21.728], [-1.26, 5.31, 21.721], [-1.304, 9.851, 21.766], [2.94, 6.854, 21.712], [0.413, 7.79, 22.093], [-3.816, 10.791, 22.108], [-3.778, 6.241, 22.117], [0.492, 3.264, 22.138], [-3.228, 8.577, 22.902], [0.988, 5.615, 22.851], [-6.039, 6.059, 22.922], [-1.784, 3.055, 22.865], [-0.818, 8.948, 24.034], [3.449, 5.939, 23.982], [-2.293, 5.495, 23.992], [-6.5, 8.415, 24.006], [-4.481, 9.72, 24.744], [-0.236, 6.75, 24.814], [-4.56, 5.278, 24.855], [-0.279, 2.26, 24.801]]}, "structure_relaxed_in_r2scan": {"lattice_angstrom": [[4.248, 6.001, 0.0], [-8.496, 6.001, 0.0], [0.883, 2.853, 41.708]], "species": ["Pd", "Pd", "Pd", "Pd", "Si", "Si", "Si", "Si", "Si", "Si", "Si", "Si", "Pd", "Pd", "Pd", "Pd", "Pd", "Pd", "Pd", "Pd", "P", "Pd", "In", "In", "P", "P", "In", "In", "As", "In", "As", "As", "In", "P", "In", "P", "In", "In", "P", "As", "As", "As", "In", "In", "In", "In", "P", "In", "P", "In", "P", "As", "As", "As", "In", "In", "In", "In", "P", "In", "P", "In", "P", "As", "As", "As", "In", "In", "In", "In", "P", "In", "P", "In", "P", "In", "In", "As", "In", "As", "As", "P", "P", "In", "In", "In", "P", "In", "In", "As", "As", "As", "In", "Pd", "In", "P", "In", "P", "In", "In", "P", "Pd", "Pd", "Pd", "Pd", "Pd", "Pd", "Pd", "Pd", "Si", "Si", "Si", "Si", "Si", "Si", "Si", "Si", "Pd", "Pd", "Pd", "Pd", "Pd", "Pd", "Pd", "Pd", "Si", "Si", "Si", "Si", "Si", "Si", "Si", "Si", "Pd", "Pd", "Pd", "Pd", "Pd", "Pd", "Pd", "Pd", "Si", "Si", "Si", "Si", "Si", "Si", "Si", "Si", "Pd", "Pd", "Pd", "Pd"], "cartesian_positions_angstrom": [[0.582, 6.399, -16.593], [0.628, 1.83, -16.604], [-3.709, 9.368, -16.509], [-3.64, 4.819, -16.498], [-1.697, 1.696, -15.823], [1.212, 4.13, -15.794], [-5.907, 4.624, -15.734], [-3.146, 7.156, -15.699], [-6.466, 6.889, -14.657], [-0.907, 7.397, -14.519], [-5.074, 10.356, -14.493], [-2.268, 3.783, -14.386], [-0.28, 5.105, -14.27], [-0.308, 0.657, -14.187], [-4.596, 3.692, -13.89], [-4.412, 8.12, -13.826], [1.334, 7.462, -13.746], [-2.74, 6.022, -13.584], [-2.859, 10.586, -13.579], [1.572, 3.07, -13.576], [-2.232, 8.451, -12.598], [-1.0, 2.996, -12.54], [-4.884, 5.792, -12.03], [0.525, 5.204, -11.811], [-6.526, 7.794, -11.571], [2.1, 7.223, -11.449], [-8.403, 5.975, -11.561], [-2.058, 8.891, -9.816], [-4.274, 4.587, -9.699], [-2.211, 2.96, -9.564], [-4.18, 10.422, -9.472], [-0.037, 4.452, -9.389], [-6.356, 8.974, -9.347], [-2.134, 7.543, -7.536], [-4.217, 6.011, -7.472], [2.122, 7.517, -7.422], [0.0, 0.051, -7.421], [-0.021, 6.123, -7.379], [-6.346, 7.438, -7.345], [-4.248, 4.501, -5.309], [-4.248, 10.502, -5.309], [0.0, 4.501, -5.309], [-2.124, 8.954, -5.309], [-6.372, 8.954, -5.309], [-2.124, 2.953, -5.309], [-4.248, 6.048, -3.186], [-2.124, 7.501, -3.186], [0.0, 0.047, -3.186], [-6.372, 7.501, -3.186], [0.0, 6.048, -3.186], [-2.124, 1.5, -3.186], [-4.248, 4.501, -1.062], [-4.248, 10.502, -1.062], [0.0, 4.501, -1.062], [-2.124, 8.954, -1.062], [-6.372, 8.954, -1.062], [-2.124, 2.953, -1.062], [-4.248, 6.048, 1.062], [-2.124, 7.501, 1.062], [0.0, 0.047, 1.062], [-6.372, 7.501, 1.062], [0.0, 6.048, 1.062], [-2.124, 1.5, 1.062], [-4.248, 4.501, 3.186], [-4.248, 10.502, 3.186], [0.0, 4.501, 3.186], [-2.124, 8.954, 3.186], [-6.372, 8.954, 3.186], [-2.124, 2.953, 3.186], [-4.248, 6.048, 5.309], [-2.124, 7.501, 5.309], [0.0, 0.047, 5.309], [-6.372, 7.501, 5.309], [0.0, 6.048, 5.309], [-2.124, 1.5, 5.309], [-6.377, 8.986, 7.39], [-2.132, 2.966, 7.395], [-0.016, 4.508, 7.416], [-2.112, 8.958, 7.452], [-4.238, 10.503, 7.441], [-4.241, 4.529, 7.469], [-6.368, 7.505, 9.461], [2.109, 7.457, 9.446], [-0.027, 6.047, 9.544], [0.007, 0.055, 9.576], [-4.21, 6.134, 9.571], [-2.097, 7.574, 9.63], [-2.203, 2.934, 11.506], [-6.404, 8.879, 11.613], [-0.042, 4.424, 11.587], [-4.262, 4.604, 11.736], [-4.265, 10.565, 11.797], [-2.099, 8.984, 11.834], [0.055, 0.584, 13.371], [-5.604, 6.997, 13.667], [2.078, 7.502, 13.589], [0.084, 5.859, 13.786], [-1.59, 7.832, 14.12], [-3.636, 4.706, 14.349], [-5.122, 10.306, 14.53], [0.507, 1.86, 15.216], [-3.313, 7.142, 15.568], [-3.13, 2.464, 15.652], [1.0, 4.184, 15.797], [-7.323, 5.687, 15.927], [-1.443, 9.471, 15.91], [-1.517, 5.115, 16.124], [-5.76, 8.133, 16.291], [2.822, 6.494, 16.311], [-0.996, 2.892, 16.755], [-3.646, 9.32, 16.799], [-5.099, 5.794, 16.757], [0.493, 6.318, 16.825], [-0.062, 8.677, 17.792], [-2.845, 6.14, 17.847], [-4.271, 11.594, 18.015], [1.37, 3.13, 18.048], [-2.284, 8.458, 18.74], [-2.282, 3.882, 18.701], [-6.51, 6.874, 18.785], [1.935, 5.447, 18.812], [-0.597, 6.37, 19.044], [-4.833, 9.356, 19.051], [-4.754, 4.855, 19.1], [-0.555, 1.823, 19.08], [-4.214, 7.164, 19.839], [-0.041, 4.17, 19.889], [-2.787, 10.623, 19.884], [1.4, 7.674, 19.848], [-1.782, 7.509, 20.979], [2.469, 4.495, 20.999], [-3.282, 4.042, 20.97], [-7.558, 7.067, 20.989], [-5.508, 8.279, 21.73], [-1.257, 5.304, 21.747], [-1.315, 9.829, 21.759], [2.923, 6.83, 21.751], [0.444, 7.831, 22.158], [-3.795, 10.815, 22.16], [-3.753, 6.27, 22.117], [0.508, 3.291, 22.17], [-3.254, 8.587, 22.938], [0.959, 5.631, 22.929], [-6.006, 6.046, 22.951], [-1.755, 3.054, 22.926], [-0.812, 8.961, 24.061], [3.455, 5.954, 24.013], [-2.271, 5.51, 24.013], [-6.492, 8.45, 24.023], [-4.469, 9.735, 24.798], [-0.225, 6.762, 24.883], [-4.54, 5.302, 24.849], [-0.259, 2.299, 24.859]]}}], "notes_on_the_results": {"notes": ["at electron barriers under 0.10 eV the Fermi level is inside r²SCAN's own conduction band, whose electrons may hold the barrier up", "in 1 of its 4 cells the two crystals have mixed, so the interface isn't abrupt: the barrier there is that of the mixed layer found, and not of the contact's own crystal and face, and the interface energy includes the heat of that reaction, as far as this thin cell and short search let it go", "the search could add or remove atoms at the chemical potentials given, as if from a reservoir, and the interface energy includes what that gained; had the two crystals been their only source, with pure elements left over or the alloy's proportions shifted, the same cells would give 1.08 J/m², or less if those elements reacted in turn"]}, "run_times": ["structure search with the learned potential PET-MAD, 6 runs (143 to 209 atoms): 903 to 1,420 s each on 16 vCPUs (AMD EPYC, Intel Xeon).", "r²SCAN relaxation in our DFT code (209 atoms): 171 s on 60 vCPUs (AMD EPYC).", "r²SCAN single point in our DFT code (209 atoms): 845 s on 60 vCPUs (Intel Xeon).", "r²SCAN relaxation in our DFT code, 3 runs (143 to 186 atoms): 160 to 361 s each on 16 vCPUs (AMD EPYC).", "r²SCAN single point in our DFT code, 2 runs (143 to 153 atoms): 196 to 328 s each on 16 vCPUs (AMD EPYC).", "r²SCAN single point in our DFT code (186 atoms): 196 s on 60 vCPUs (Intel Xeon)."]}